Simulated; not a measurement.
{"formula": "Mg2CdZnSe4", "space_group": "I-42m", "property": "surface energy and band edges", "of": {"face": "(0 0 1)", "termination": "half a plane of Mg, with 2 Se at 1.47 Å beneath it as cut"}, "method": {"name": "r²SCAN+rVV10 on a slab, with HSE06 for the band edges that are marked so", "program": "dft", "known_error": "In our tests on ten faces, ionisation energies were on average 0.4 eV off in HSE06 and 0.8 in r²SCAN, and up to 1.1 and 1.7 too low (MgO), and seven faces' affinities 0.3 and 0.4 eV off on average, and up to 0.9 and 1.2; the surface energy is untested."}, "notes": ["The band edges are the crystal's own, and leave out the face's states in the gap.", "The cut leaves half of one plane on each side, and a face that ends in a whole plane can have very different values.", "The cut breaks 11.4 Mg–Se (2.56 Å) bonds per nm², for the two new faces together.", "The slab is bare and stoichiometric. A learned potential (PET-OMat) chose its cut and starting positions, from which r²SCAN+rVV10 relaxed it, with its middle held. A reconstruction may have been missed.", "The remaining notes are on the crystal's structure and ground state.", "The gap in r²SCAN+rVV10 is typically 20 to 30% too narrow, by our tests."], "caution": "Some of these results are doubtful; see the notes after them.", "structure": {"cell": {"a": 5.918, "c": 11.706}, "sites": [["Mg", "4d", 0, 0.5, 0.25], ["Cd", "2a", 0, 0, 0], ["Zn", "2b", 0, 0, 0.5], ["Se", "8i", 0.2359, 0.2359, 0.3755]], "relaxed_in": "r²SCAN+rVV10", "starting_structure": "a calculated one from the Alexandria database", "slab": {"atoms": 32, "thickness_A": 23.4, "surface_cell": {"a": 5.92, "b": 5.92, "gamma": 90.0}}}, "values": {"surface_energy_J_per_m2": 0.89, "ionisation_energy_eV": 7.39, "electron_affinity_eV": 5.16, "ionisation_energy_hse06_eV": 7.74, "electron_affinity_hse06_eV": 5.02, "gap_at_face_eV": 1.49, "filled_surface_states_above_valence_top_eV": 0.74, "tensile_surface_stress_averaged_over_directions_N_per_m": -0.9, "outer_atoms_move_out_from_slab_middle_A": {"Mg": -2.27}}, "ground_state": {"method": "r²SCAN+rVV10", "program": "dft", "energy_above_hull_meV_per_atom": 20, "magnetic_order": "none"}, "notes_on_the_results": {"notes": ["Relaxing moves Mg atoms by up to 2.3 Å, so the values are of a face that has rearranged, and may no longer end as it was cut."]}, "run_times": {"this_property": ["The learned potential PET-OMat, first guess at the structure, which DFT may not use (8 atoms): 9 s on 4 vCPUs (AMD EPYC).", "The learned potential PET-OMat, screening and relaxations of candidate slabs, 3 runs (at most 128 atoms): from 48 s (1 face) to 6.7 min (13 faces) on 16 vCPUs, summing to 8.3 min.", "r²SCAN+rVV10 single point, 5 runs (cell with vacuum): from 18 s (40 atoms, 3 k-points) to 69 s (64 atoms, 8 k-points) on 16 vCPUs (Intel Xeon), summing to 3.2 min.", "r²SCAN+rVV10 single point, 8 runs: from 10 s (8 atoms, 96 k-points) to 72 s (40 atoms, 8 k-points, cell with vacuum) on 4 vCPUs, summing to 5.0 min.", "r²SCAN+rVV10 relaxation in a fixed cell, 2 runs (cell with vacuum): 32 s (24 atoms, 9 k-points, 4 steps) and 2.5 min (40 atoms, 3 k-points, 5 steps) on 4 vCPUs.", "r²SCAN+rVV10 relaxation in a fixed cell, 4 runs (cell with vacuum): from 29 s (24 atoms, 9 k-points, 6 steps) to 77 s (64 atoms, 3 k-points, 5 steps) on 16 vCPUs (Intel Xeon), summing to 3.1 min.", "r²SCAN+rVV10 single point with band energies, 3 runs (cell with vacuum): from 81 s (32 atoms, 16 k-points, bands at 28 k-points) to 4.4 min (64 atoms, 8 k-points, bands at 18 k-points) on 16 vCPUs (Intel Xeon), summing to 7.2 min.", "r²SCAN+rVV10 single point with band energies, 2 runs (8 atoms, bands at 1 k-point): 9 s (32 k-points) and 11 s (75 k-points) on 4 vCPUs (Intel Xeon).", "HSE06 single point (8 atoms, 75 k-points): 11 s on 16 vCPUs (AMD EPYC).", "HSE06 single point, 3 runs (cell with vacuum): from 26 s (24 atoms, 4 k-points) to 2.5 min (40 atoms, 3 k-points) on 16 vCPUs (Intel Xeon), summing to 4.9 min.", "Together these used 7.7 vCPU-hours.", "These runs were for 3 cuts of its faces together."]}}